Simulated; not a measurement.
{"material": "amorphous SiO₂/largely crystalline HfO₂ with an oxide layer of 50% Lu and 50% Tl", "family": "dipole layers between amorphous silica and largely crystalline hafnia", "design": {"dopant": "Tl", "codopant": "Lu", "share": 50}, "added_cations_1e14_per_cm2": {"Lu": 3.63, "Tl": 3.63}, "method": "Learned potentials made this structure. NEP89 quenched the two films, and PET-MAD relaxed them, and then, with every mass set to 25 u, melted the middle of the stack at 5000 K, held it at 3200 K for 4.5 ps, cooled it to 1400 K in 9 ps and then to 100 K, and relaxed it. r²SCAN at 500 eV (PAW, Γ point, dipole correction) then relaxed it for up to 12 steps, towards 0.12 eV/Å. Atoms tagged 0 stayed where the potentials put them, and those tagged 2 moved as one body. The undoped stacks' and crystalline oxides' values were calculated beforehand in the DFT code, with the same PAW files. A threshold shift is the vacuum step of a blank, which is the same stack with a layer of HfO₂, less this stack's.", "check_against_measurements": "This method missed its check: for six elements, differences between mean shifts were 0.32 V off, where 0.25 was allowed and predicting no change gives 0.44. That supports a large change's direction, and not its size. The other quantities are unchecked. No measured shift was compared for Lu. No measured shift was compared for Tl.", "limits": "There is no silicon channel, gate metal or fixed charge, and the layer was put at the interface by hand. The potentials have no explicit long-range electrostatics. PET-MAD's energies favour large dipoles more than r²SCAN's do, so it probably exaggerates differences between layers. The slab's free faces can set its gap. The melt's height is fixed by an assumed volume for each oxide, which the added thickness mostly repeats.", "note": "This is one small glass. Its step scatters from glass to glass by 0.6 to 1.2 V, depending on the layer, so only the mean of many is a prediction. A state's shares are as the DFT code divides it among the atoms, and another division would give other shares.", "zero_of_the_shifts": "The blank only adds HfO₂ to HfO₂, which should shift nothing, yet its vacuum step lies 0.26 ± 0.05 V from that of the stack with no layer, for an unknown cause. So the zero of these shifts is unsure by about that much, and those from the blank were mostly more negative than the measured ones.", "threshold_shift_of_all_cells_V": {"mean": -0.734, "standard_error": 0.084, "cells": 125, "mean_from_the_stack_with_no_layer": -0.454}, "r2SCAN": {"vacuum_step_hafnia_less_silica_eV": -0.146, "slab_gap_eV": 3.23, "highest_filled_state_shares": {"Si": 0.0, "O": 0.89, "Hf": 0.05, "Tl": 0.06, "Lu": 0.0}, "lowest_empty_state_shares": {"Si": 0.0, "O": 0.38, "Hf": 0.62, "Tl": 0.0, "Lu": 0.0}, "threshold_shift_V": -1.014, "largest_force_left_eV_per_angstrom": 0.091, "dopants": {"Lu": {"effective_coordination_number": 4.55, "oxygen_bond_angstrom": 2.131, "share_of_its_oxygens_on_Si": 0.68, "share_of_its_oxygens_on_Hf": 0.47}, "Tl": {"effective_coordination_number": 6.93, "oxygen_bond_angstrom": 2.849, "share_of_its_oxygens_on_Si": 0.7, "share_of_its_oxygens_on_Hf": 0.47}}, "Si_O_Si_bridges": 38, "oxygens_on_one_Si": 20, "O_O_bonds": 0}, "structure_from_the_learned_potentials": {"cell_angstrom": [10.5, 10.5, 30.0], "elements": "Si Si O O Si O Si O Si Si O O O O O O Si O O Si O O Si O O O O O Si O O O O Si O O Si Si O O Si O Si Si O O Si Si O O O O O O Si O O O O O O O Si O O Si O Si Si O O Si O O O O O O Hf O Hf O O O Hf O O O O O O O Hf O O Hf O O O Hf O Hf Hf Hf Hf O Hf O Hf Hf O Hf O O O O O Hf O O Hf Hf O O Hf Hf O O O O O O O O O Hf Hf O O O Hf O Hf Hf O O O Tl Tl O Lu O O Lu Tl O O Tl Lu Lu", "tags": "0101000011100001110111100100111111100110000111000101011000111001111011102221111221112111112212221111212212212112212121122121211112111222112111121111111111111111", "positions_angstrom": [[4.026, 0.804, 6.425], [8.9, 0.124, 14.985], [7.85, 9.579, 5.579], [7.699, 6.309, 10.373], [6.425, 9.243, 6.337], [7.815, 1.216, 8.793], [9.622, 6.257, 6.254], [5.628, 2.714, 9.073], [6.124, 9.172, 10.397], [2.211, 2.684, 11.024], [7.266, 2.076, 11.346], [0.784, 2.546, 5.734], [5.471, 4.987, 5.786], [0.204, 5.222, 5.554], [9.85, 6.064, 7.873], [1.487, 6.592, 9.315], [6.552, 1.603, 9.875], [1.819, 9.512, 9.323], [6.724, 6.075, 7.846], [6.416, 6.368, 9.428], [8.666, 3.102, 13.291], [3.236, 3.777, 10.301], [7.527, 1.939, 13.151], [9.876, 7.841, 5.908], [8.093, 5.905, 5.745], [0.326, 8.132, 11.091], [2.8, 4.302, 5.674], [1.184, 4.244, 7.747], [2.623, 2.775, 13.984], [5.68, 0.24, 10.099], [10.162, 4.66, 9.914], [2.386, 1.451, 10.018], [5.522, 8.887, 11.871], [4.582, 3.99, 9.382], [5.398, 5.216, 10.023], [3.598, 0.368, 7.959], [8.024, 10.09, 8.703], [1.618, 8.088, 10.106], [2.598, 1.296, 14.671], [4.524, 2.376, 6.269], [1.084, 0.961, 6.038], [5.212, 10.276, 5.953], [9.383, 9.387, 6.149], [4.011, 8.408, 12.345], [1.186, 3.521, 14.258], [9.766, 9.239, 14.869], [1.238, 4.073, 6.135], [2.177, 0.593, 8.747], [4.113, 4.438, 7.926], [4.855, 0.084, 15.304], [6.049, 7.687, 5.938], [8.31, 7.54, 13.642], [2.629, 0.649, 5.557], [5.677, 7.833, 9.589], [3.388, 10.368, 14.687], [6.734, 9.429, 7.939], [9.28, 9.691, 7.754], [1.032, 0.646, 7.625], [3.76, 3.826, 14.296], [8.232, 0.478, 13.48], [2.569, 9.316, 15.558], [10.432, 10.447, 5.456], [4.257, 4.004, 6.369], [3.428, 9.714, 13.158], [2.888, 2.346, 12.425], [9.274, 7.652, 14.961], [7.807, 9.356, 10.193], [0.467, 5.274, 8.767], [7.564, 4.468, 16.38], [9.868, 1.317, 15.378], [4.16, 7.077, 13.226], [6.55, 6.152, 6.252], [5.471, 9.793, 23.732], [7.936, 8.374, 22.389], [2.921, 9.917, 23.845], [9.686, 6.328, 19.21], [9.397, 3.605, 19.098], [0.132, 1.177, 21.798], [2.745, 2.789, 18.183], [10.444, 9.945, 23.888], [9.772, 1.37, 23.535], [10.477, 6.559, 14.731], [0.155, 8.17, 21.79], [1.607, 4.389, 17.95], [9.539, 4.708, 23.402], [6.26, 2.134, 14.07], [4.141, 2.599, 16.796], [8.983, 8.818, 19.028], [1.13, 1.598, 17.925], [0.185, 4.817, 21.713], [3.032, 6.574, 23.773], [7.96, 4.522, 22.218], [5.542, 1.821, 19.881], [0.536, 3.033, 23.682], [8.405, 6.4, 23.863], [6.692, 9.978, 22.162], [7.226, 6.309, 20.241], [0.781, 7.917, 17.603], [7.204, 2.598, 20.972], [5.747, 1.733, 16.094], [5.5, 1.318, 21.926], [4.915, 9.031, 19.572], [4.176, 8.256, 23.284], [1.865, 3.029, 22.156], [2.567, 7.849, 16.854], [2.688, 8.284, 21.869], [1.577, 9.98, 22.239], [6.082, 3.558, 18.962], [4.227, 1.07, 23.536], [0.238, 1.211, 19.683], [1.556, 6.523, 20.1], [9.598, 8.049, 23.44], [0.345, 6.46, 23.744], [5.31, 8.39, 21.504], [2.766, 4.822, 21.928], [1.257, 2.918, 20.182], [5.753, 1.76, 24.544], [7.614, 4.218, 19.92], [9.102, 1.037, 18.567], [8.623, 2.98, 24.244], [6.902, 6.348, 22.346], [0.5, 4.813, 19.547], [8.011, 0.89, 22.814], [3.505, 8.246, 18.488], [4.295, 4.957, 23.438], [7.986, 7.094, 18.381], [6.432, 8.475, 18.206], [4.149, 0.243, 19.672], [5.384, 5.07, 21.77], [3.452, 3.034, 23.607], [1.091, 9.957, 20.093], [6.09, 0.972, 17.968], [9.695, 5.278, 12.382], [5.524, 6.786, 23.72], [2.706, 1.166, 22.015], [1.659, 6.484, 22.175], [7.636, 10.216, 18.228], [6.743, 10.284, 20.136], [5.984, 4.313, 24.224], [3.792, 2.874, 19.829], [10.082, 4.635, 14.211], [7.442, 2.853, 16.584], [0.356, 8.087, 19.469], [6.813, 2.827, 23.304], [7.503, 5.238, 17.802], [0.648, 2.792, 11.305], [2.983, 8.042, 11.099], [4.4, 5.446, 19.49], [6.186, 8.331, 15.234], [9.187, 4.432, 15.981], [9.71, 2.517, 17.039], [3.497, 6.307, 16.195], [6.59, 5.101, 15.307], [9.219, 3.556, 11.24], [0.682, 10.445, 12.61], [8.493, 7.46, 16.383], [7.695, 10.45, 16.099], [2.21, 5.694, 12.153], [4.651, 5.588, 14.716], [9.038, 7.157, 11.701]]}, "structure_after_r2SCAN": {"cell_angstrom": [10.5, 10.5, 30.0], "elements": "Si Si O O Si O Si O Si Si O O O O O O Si O O Si O O Si O O O O O Si O O O O Si O O Si Si O O Si O Si Si O O Si Si O O O O O O Si O O O O O O O Si O O Si O Si Si O O Si O O O O O O Hf O Hf O O O Hf O O O O O O O Hf O O Hf O O O Hf O Hf Hf Hf Hf O Hf O Hf Hf O Hf O O O O O Hf O O Hf Hf O O Hf Hf O O O O O O O O O Hf Hf O O O Hf O Hf Hf O O O Tl Tl O Lu O O Lu Tl O O Tl Lu Lu", "tags": "0101000011100001110111100100111111100110000111000101011000111001111011102221111221112111112212221111212212212112212121122121211112111222112111121111111111111111", "positions_angstrom": [[4.026, 0.804, 6.425], [8.957, -0.067, 14.949], [7.85, 9.579, 5.579], [7.714, 6.417, 10.338], [6.425, 9.243, 6.337], [7.815, 1.216, 8.793], [9.622, 6.257, 6.254], [5.628, 2.714, 9.073], [6.125, 9.17, 10.38], [2.283, 2.704, 11.056], [7.305, 2.003, 11.332], [0.784, 2.546, 5.734], [5.471, 4.987, 5.786], [0.204, 5.222, 5.554], [9.85, 6.064, 7.873], [1.473, 6.575, 9.326], [6.548, 1.587, 9.869], [1.835, 9.531, 9.381], [6.724, 6.075, 7.846], [6.425, 6.407, 9.416], [8.77, 2.918, 13.28], [3.342, 3.792, 10.39], [7.608, 1.781, 13.139], [9.876, 7.841, 5.908], [8.093, 5.905, 5.745], [0.375, 8.094, 11.141], [2.8, 4.302, 5.674], [1.184, 4.244, 7.747], [2.719, 2.594, 13.954], [5.665, 0.233, 10.081], [10.095, 4.596, 9.834], [2.261, 1.593, 9.911], [5.549, 8.858, 11.852], [4.618, 4.009, 9.387], [5.447, 5.231, 10.009], [3.598, 0.368, 7.959], [8.024, 10.09, 8.703], [1.642, 8.072, 10.129], [2.65, 1.118, 14.649], [4.524, 2.376, 6.269], [1.084, 0.961, 6.038], [5.212, 10.276, 5.953], [9.383, 9.387, 6.149], [4.067, 8.296, 12.31], [1.297, 3.365, 14.245], [9.848, 9.059, 14.832], [1.238, 4.073, 6.135], [2.177, 0.593, 8.747], [4.113, 4.438, 7.926], [4.94, -0.091, 15.244], [6.049, 7.687, 5.938], [8.295, 7.423, 13.667], [2.629, 0.649, 5.557], [5.651, 7.854, 9.547], [3.45, 10.195, 14.689], [6.734, 9.429, 7.939], [9.28, 9.691, 7.754], [1.032, 0.646, 7.625], [3.909, 3.595, 14.226], [8.31, 0.312, 13.433], [2.645, 9.158, 15.588], [10.432, 10.447, 5.456], [4.257, 4.004, 6.369], [3.424, 9.536, 13.164], [2.948, 2.133, 12.387], [9.316, 7.485, 14.944], [7.803, 9.375, 10.186], [0.467, 5.274, 8.767], [7.659, 4.215, 16.313], [9.923, 1.123, 15.358], [4.256, 6.924, 13.118], [6.55, 6.152, 6.252], [5.499, 9.46, 23.65], [7.964, 8.041, 22.307], [2.949, 9.584, 23.763], [9.706, 6.028, 19.173], [9.386, 3.305, 19.054], [0.166, 0.843, 21.713], [2.755, 2.444, 18.139], [10.472, 9.612, 23.806], [9.8, 1.037, 23.453], [10.515, 6.4, 14.656], [0.179, 7.816, 21.705], [1.372, 3.872, 17.759], [9.567, 4.375, 23.32], [6.334, 1.962, 14.039], [4.177, 2.336, 16.778], [9.046, 8.54, 18.973], [1.265, 1.145, 17.877], [0.212, 4.473, 21.626], [3.06, 6.242, 23.691], [7.988, 4.189, 22.136], [5.57, 1.523, 19.795], [0.564, 2.7, 23.6], [8.433, 6.067, 23.781], [6.72, 9.646, 22.08], [7.229, 6.029, 20.167], [0.832, 7.597, 17.531], [7.238, 2.272, 20.86], [5.824, 1.546, 16.072], [5.528, 0.985, 21.844], [4.972, 8.727, 19.464], [4.203, 7.924, 23.201], [1.893, 2.696, 22.074], [2.605, 7.593, 16.76], [2.716, 7.951, 21.787], [1.605, 9.647, 22.157], [6.09, 3.276, 18.873], [4.255, 0.737, 23.454], [0.31, 0.834, 19.602], [1.596, 6.16, 19.998], [9.626, 7.716, 23.358], [0.373, 6.127, 23.662], [5.317, 8.103, 21.412], [2.794, 4.489, 21.846], [1.285, 2.579, 20.079], [5.781, 1.428, 24.462], [7.614, 3.917, 19.852], [9.21, 0.763, 18.44], [8.651, 2.647, 24.162], [6.929, 6.016, 22.263], [0.488, 4.483, 19.475], [8.039, 0.557, 22.732], [3.594, 7.886, 18.381], [4.323, 4.624, 23.355], [8.016, 6.824, 18.349], [6.49, 8.22, 18.098], [4.194, -0.058, 19.493], [5.421, 4.719, 21.678], [3.48, 2.701, 23.524], [1.162, 9.596, 20.037], [6.192, 0.729, 17.897], [9.612, 5.179, 12.377], [5.552, 6.453, 23.637], [2.733, 0.833, 21.932], [1.687, 6.151, 22.092], [7.728, 9.963, 18.16], [6.79, 9.977, 20.044], [6.012, 3.98, 24.142], [3.809, 2.568, 19.784], [10.162, 4.456, 14.158], [7.559, 2.609, 16.52], [0.404, 7.749, 19.398], [6.841, 2.494, 23.222], [7.574, 4.973, 17.74], [0.76, 2.958, 11.428], [3.031, 7.965, 11.061], [4.437, 5.104, 19.402], [6.213, 8.132, 15.299], [9.279, 4.229, 15.906], [9.943, 2.356, 17.025], [3.454, 6.047, 15.997], [6.676, 4.862, 15.251], [9.262, 3.456, 11.219], [0.736, 10.456, 12.676], [8.557, 7.258, 16.362], [7.736, 10.192, 16.02], [2.113, 5.739, 12.271], [4.758, 5.399, 14.601], [9.058, 7.102, 11.734]]}, "run_times": ["melt and quench of 2 cells with the learned potential PET-MAD, 64 runs (160 atoms): 1,968 to 5,215 s each on 4 vCPUs (AMD EPYC, Intel Xeon).", "r²SCAN relaxation, 125 runs (160 atoms): 128 to 1,288 s each on 16 vCPUs (AMD EPYC, Intel Xeon).", "HSE06 single point, 4 runs (160 atoms): 514 to 918 s each on 16 vCPUs (AMD EPYC, Intel Xeon)."]}